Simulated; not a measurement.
{"formula": "YbZn2As2", "space_group": "P-3m1", "property": "Seebeck coefficient against doping and temperature", "of": {"carriers": "electrons"}, "method": {"name": "Boltzmann equation at a constant relaxation time, on HSE06's bands with spin–orbit coupling, as our own script fitted them to its levels and r²SCAN's", "program": "The DFT code and BoltzTraP2 26.3.1", "known_error": "In our tests on five undoped semimetals at 300 K, it had the wrong sign in two, and missed the measured coefficients by 8 to 79 μV/K, while it gave another, Fe₂VAl, a false gap of about 1 eV. In later tests with the DFT code on ScAs and WSi₂, whose bands overlap by over 1 eV, it had the right signs, and missed their small coefficients by up to 7 μV/K. Our only test on a doped crystal whose bands overlap by over 0.1 eV in r²SCAN was Cu₃SbSe₄, which is really a semiconductor, and there it missed measured coefficients by up to 370 μV/K."}, "notes": ["BoltzTraP2 interpolated the bands from 683 k-points that symmetry leaves distinct, and misses further points near the edges by about 3 meV.", "The undoped values hang on the gap, and the coefficient above all on the assumption that electrons and holes have the same relaxation time. At 300 K they hold only for a perfect crystal, since a real one's defects can outnumber so few carriers. At 300 K the coefficient can be tens of μV/K off, since the sums count no state over 18 kT from the Fermi level.", "Each mass is that of one parabolic band with as many electrons and the same conductivity or Seebeck coefficient. Those are of the electrons alone, and count the undoped crystal's own among them.", "The values without an axis are for grains of all orientations side by side.", "While one sign of carrier conducts, the coefficient depends on how the relaxation time changes with energy, and not on its length. The second set of values has scattering in proportion to the density of states, which in doped crystals missed measurements by more, nearly always falling short, and sometimes had the wrong sign.", "Doping only moves the Fermi level in the static crystal's bands, which is crude at 10²¹ per cm³. Phonon drag and polarons are left out, and whether the crystal can be so doped or so heated isn't calculated.", "The remaining notes are on the crystal's structure and ground state.", "r²SCAN binds trivalent Yb too weakly, by about 0.6 eV for each Yb atom beyond its usual error, and divalent YbCl₂ by 0.4, in our tests against measurement."], "caution": "Some of these results are doubtful; see the notes after them.", "structure": {"cell": {"a": 4.155, "c": 6.818}, "sites": [["Yb", "1a", 0, 0, 0], ["Zn", "2d", "1/3", "2/3", 0.365], ["As", "2d", "1/3", "2/3", 0.7444]], "relaxed_in": "r²SCAN", "starting_structure": "a calculated one from the Materials Project"}, "values": {"net_doping_per_cm3": [1e+18, 1e+19, 1e+20, 1e+21], "seebeck_coefficient_microvolt_per_K": {"300 K": [-478, -282, -108, -32], "600 K": [-531, -372, -188, -62], "900 K": [-353, -389, -240, -90]}, "seebeck_coefficient_with_scattering_by_density_of_states_microvolt_per_K": {"300 K": [-440, -245, -72, -16], "600 K": [-482, -320, -135, -30], "900 K": [-338, -338, -179, -46]}, "seebeck_coefficient_by_axis_microvolt_per_K": {"a": {"300 K": [-478, -282, -109, -33], "600 K": [-542, -373, -189, -63], "900 K": [-391, -399, -242, -91]}, "c": {"300 K": [-477, -280, -100, -25], "600 K": [-438, -360, -175, -48], "900 K": [-86, -297, -222, -68]}}, "conductivity_over_relaxation_time_1e18_per_ohm_m_s": {"300 K": [0.11, 1.1, 11, 100], "600 K": [0.12, 1.1, 11, 98], "900 K": [0.63, 1.3, 11, 95]}, "conductivity_over_relaxation_time_by_axis_1e18_per_ohm_m_s": {"a": {"300 K": [0.15, 1.5, 15, 140], "600 K": [0.17, 1.5, 15, 140], "900 K": [0.83, 1.8, 15, 130]}, "c": {"300 K": [0.034, 0.34, 3.3, 23], "600 K": [0.037, 0.32, 3.0, 22], "900 K": [0.24, 0.38, 2.8, 20]}}, "undoped_seebeck_coefficient_microvolt_per_K": {"300 K": -495, "600 K": -348, "900 K": -335}, "undoped_seebeck_coefficient_with_scattering_by_density_of_states_microvolt_per_K": {"300 K": -86, "600 K": -333, "900 K": -329}, "undoped_seebeck_coefficient_by_axis_microvolt_per_K": {"a": {"300 K": -649, "600 K": -430, "900 K": -379}, "c": {"300 K": 219, "600 K": 81, "900 K": -42}}, "undoped_conductivity_over_relaxation_time_1e18_per_ohm_m_s": {"300 K": 6e-05, "600 K": 0.043, "900 K": 0.59}, "undoped_conductivity_over_relaxation_time_by_axis_1e18_per_ohm_m_s": {"a": {"300 K": 7.5e-05, "600 K": 0.055, "900 K": 0.77}, "c": {"300 K": 3.2e-05, "600 K": 0.021, "900 K": 0.23}}, "undoped_carriers_of_each_sign_per_cm3": {"300 K": 380000000000000.0, "600 K": 3e+17, "900 K": 4.6e+18}, "fermi_level_above_the_conduction_band_bottom_eV": {"300 K": [-0.08, -0.02, 0.08, 0.35], "600 K": [-0.21, -0.09, 0.05, 0.35], "900 K": [-0.24, -0.18, 0.01, 0.33]}, "conductivity_mass_in_electron_masses": {"300 K": [0.25, 0.25, 0.25, 0.28], "600 K": [0.25, 0.25, 0.26, 0.29], "900 K": [0.26, 0.26, 0.26, 0.3]}, "seebeck_mass_in_electron_masses": {"300 K": [0.89, 0.88, 0.86, 1.1], "600 K": [0.9, 0.9, 0.93, 1.1], "900 K": [0.95, 0.95, 0.97, 1.1]}, "highest_power_factor_over_relaxation_time_1e10_W_per_m_K2_s": {"300 K": 14, "600 K": 45, "900 K": 83}, "doping_at_that_power_factor_per_cm3": {"300 K": 3e+20, "600 K": 4e+20, "900 K": 5e+20}, "seebeck_coefficient_at_that_power_factor_microvolt_per_K": {"300 K": -71, "600 K": -109, "900 K": -130}, "with_a_coefficient_of_at_least_100_microvolt_per_K": {"highest_power_factor_over_relaxation_time_1e10_W_per_m_K2_s": {"300 K": 13}, "doping_at_that_power_factor_per_cm3": {"300 K": 6e+19}, "seebeck_coefficient_at_that_power_factor_microvolt_per_K": {"300 K": -139}}, "gap_of_these_bands_eV": 0.55}, "ground_state": {"method": "r²SCAN", "program": "dft", "energy_above_hull_meV_per_atom": 0, "magnetic_order": "none"}, "notes_on_the_results": {"notes": ["The bands are r²SCAN's, corrected by a fit to HSE06's own levels at 66 k-points. Near the edges the fit misses a point that is left out of it by about 29 meV, on average.", "The bands have a gap of 0.55 eV, against an overlap of 0.16 eV in r²SCAN with spin–orbit coupling. HSE06 places f bands only roughly, so these results would be unreliable if the narrow f bands of Yb lay near a band edge, which this calculation doesn't tell.", "Within 0.3 eV of their bottom, the conduction bands have minima at M (3 valleys) and at A (one valley, 0.15 eV higher). Near the valence band's top the fit misses one of HSE06's own levels by 81 meV. Valleys with a barrier of under 15 meV between them count as one.", "If the real crystal has a gap, even HSE06 may leave it too narrow or closed, since the structure was relaxed without one, which can move the bonds that set it.", "The undoped crystal's own electrons and holes change the coefficient by 10 μV/K or more up to 10¹⁸ per cm³ at 600 K and up to 10¹⁹ at 900 K, and the second set's often at heavier doping and lower temperature too. Those values hang on the gap, and on giving electrons and holes the same relaxation time.", "The highest power factor is sought among the dopings of 10¹⁷ to 10²¹ per cm³ that give the coefficient the carriers' own sign, and leave the Fermi level within 0.5 eV of the gap. At 300 K its coefficient is under 100 μV/K in size, so the carriers' own conduction of heat would leave a poor thermoelectric.", "The remaining notes are on the crystal's structure and ground state.", "r²SCAN puts ytterbium's filled 4f states too high, which often closes a gap. In that functional the crystal's electrons nearly fill whole bands, so the real one may well be a semiconductor.", "Spin–orbit coupling takes the ground state's density of states at the Fermi level from 0.14 to 1.52 per eV per atom. So large a change may come from a sharp peak, and is then unreliable."]}, "run_times": {"this_property": ["r²SCAN+SOC single point with band energies, 11 runs (5 atoms, 600 k-points): from 9 s (bands at 4 k-points) to 27 s (bands at 128 k-points) on 16 vCPUs, summing to 2.8 min.", "Gaussian-process model of a hybrid's correction to the bands, 5 runs: 3 to 5 s each on 4 vCPUs (AMD EPYC), summing to 19 s.", "HSE06+SOC single point with band energies, 4 runs (5 atoms, 75 k-points, light settings): from 4.5 min (bands at 12 k-points) to 8.5 min (bands at 18 k-points) on 16 vCPUs (Intel Xeon), summing to 24 min.", "BoltzTraP2, band interpolation and Boltzmann transport (5 atoms, 8 bands, 683 irreducible k-points): 32 s on 4 vCPUs (AMD EPYC).", "BoltzTraP2, band interpolation and search for valleys (5 atoms, 8 bands, 683 irreducible k-points): 29 s on 4 vCPUs (AMD EPYC).", "Together these used 7.4 vCPU-hours."]}}